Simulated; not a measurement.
{"capacitor": "A film of wurtzite AlN (0001), 8 cation planes thick, at the polar bulk's lattice, between Pt(111) electrodes, with 1/3 F added for each outermost cation at the top face", "model": "It's a periodic stack at 0 K, which starts as one domain with abrupt, coherent interfaces, though the search may move their outermost anions. One slab of the electrode joins the film's top to the next image's bottom, which shorts the capacitor. The cell's area is 25.0 Å², each plane has 3 of the film's cations, and the electrodes are strained onto it. Unless a change is named, the film starts stoichiometric, in whole bilayers. Polarisation is counted from the flat, layered form's, so it points to the metal-polar face.", "method": "Plane-wave PAW DFT in VASP 6.6.1 at 520 eV, with 6 irreducible k-points, Gaussian smearing of 0.15 eV and no spin. For each face the learned potential PET-MAD proposed structures, from a basin-hopping search of the registry and the outermost atoms' places, at one orientation of the electrode. Where it found several low ones, they were ranked by three DFT steps each, in a film of 6 cation planes whose middle was held as in the bulk. The whole stack's atoms and its third cell vector were then relaxed in r²SCAN+rVV10, with PET-MAD proposing the steps. Every other method is a single point on that structure. A barrier is the distance from the Fermi level to the film's band edge, extrapolated to its outermost cations along the straight line of the electrostatic potential at its middle's atoms, whose slope is the field. In a polar (001) fluorite that line is fitted with a tail from each face, which falls to 31% a plane, so its field is the one that the middle would have without the faces' distortions. r²SCAN+rVV10's edges are those of a crystal that repeats the film's middle, on a Γ-centred mesh and without spin–orbit coupling. Each other method's edges are those, moved by its difference from r²SCAN+rVV10 in the bulk. r²SCAN+rVV10, PBEsol, LDA and RPBE, whose gaps are too small, are each self-consistent in the whole stack, as is TASK, whose gap is wider. The values with HSE06's edges keep r²SCAN+rVV10's potential and Fermi level in the stack. The polarisation is the Berry phase of the crystal that repeats the middle, and the displacement field adds the electrons' response to the film's field, by PBEsol's optical permittivity. A layer's offset is null where it lacks a fifth or more of the bulk's anions. A contact is a pair within 1.2 times the sum of its covalent radii, and isn't a bond where anions lie between two metals.", "known_errors": "These ideal interfaces miss our marks against measured ones, which are rough, oxidised and full of defects. Our 52 barriers with HSE06's edges are a mean of 0.6 eV (28%) off, counting three that we couldn't calculate as wholly wrong, and their changes between electrodes 0.47 eV (94%), with 71% of signs right. In GaN the Fermi level always came out too near the valence band, by up to 1.2 eV. In our own tests, HSE06 in the whole stack differed from its edges alone by a mean of 0.15 eV, and by up to 0.7 (25%). An electrode twice as thick moved two stacks' barriers by up to 0.07 eV (3%), and Quantum ESPRESSO matched VASP's PBEsol barriers to a mean of 0.01 eV (under 1%). The barriers' changes on switching also miss our mark. Eight are a mean of 0.7 eV (130%) from measured ones, which is worse than guessing no change. SrRuO₃'s screening length on BaTiO₃ is 2.1 and 3.4 times two measured ones. An electrode twice as thick moved two stacks' changes by 0.05 eV (14 and 10%). The four built-in voltages that we checked against measurements were a mean of 1.3 V (about 190%) off, and two had the wrong sign. These energies have no measured values to be checked against. Faces of nearly the same energy can have very different barriers, and the search can miss a lower one. Between HfO₂, Hf₀.₅Zr₀.₅O₂ and ZrO₂ on one electrode, beyond the usual shift between those films, 30% of the barriers differed by over 0.25 eV (14% of their mean), and the worst by 2.5 eV, which can reverse the change on switching. So such a difference may come from the face that was found, and not from the film or electrode.", "numerical_checks": {"polarised_upwards": "The relaxation took 4 DFT points, and left a largest force of 0.021 eV/Å. A single point with spin ended with no moment over 0.05 µB. A finer k-mesh moves PBEsol's barriers by up to 0.004 eV (0.1% of its gap), and the voltage across the film from -0.522 to -0.523 V (by 0%).", "polarised_downwards": "The relaxation took 6 DFT points, and left a largest force of 0.017 eV/Å. A single point with spin ended with no moment over 0.05 µB. A finer k-mesh moves PBEsol's barriers by up to 0.023 eV (0.5% of its gap), and the voltage across the film from -0.425 to -0.450 V (by 6%)."}, "doubts": ["Some of these results are doubtful; see the notes after them."], "the_film's_bulk": {"lattice": "stress-free", "atoms_in_its_cell": 4, "that_cell's_r²SCAN+rVV10_edges_A": [3.101, 3.101, 4.968], "angles_deg": [90.0, 90.0, 120.0], "gaps_eV": {"r²SCAN+rVV10": 4.93, "PBEsol": 4.22, "LDA": 4.32, "RPBE": 4.34, "TASK": 6.01, "HSE06": 5.67}, "the_polar_phase's_r²SCAN+rVV10_polarisation_across_the_film_uC_per_cm2": 135.2, "its_PBEsol_optical_permittivity": 4.7}, "the_electrodes": {"crystal": "fcc Pt", "face": "Pt(111)", "r²SCAN+rVV10_bulk_a_b_c_A": [3.935, 3.935, 3.935], "principal_strains_to_fit_the_film_percent": [-3.5, -3.5], "atomic_planes": 5, "atoms_in_its_first_plane": {"Pt": 4}}, "on_switching": {"about": "Each polarity has its own lowest interfaces, so these include any change in their bonding or registry, which a real electrode may not follow. The effective screening length is ε₀ times the barrier's change over the displacement field's, and is negative where that bonding outweighs the imperfect screening.", "the_bottom_electrode": {"electron_barrier_with_the_polarisation_pointing_away_less_towards_it_eV": {"r²SCAN+rVV10": -0.08, "PBEsol": -0.07, "LDA": -0.04, "RPBE": -0.08, "TASK": -0.1, "the_methods_agree_in_sign": "too close to tell", "PBEsol_on_a_finer_k-mesh": -0.09}, "r²SCAN+rVV10_effective_screening_length_A": -0.003}, "the_top_electrode": {"electron_barrier_with_the_polarisation_pointing_away_less_towards_it_eV": {"r²SCAN+rVV10": 0.2, "PBEsol": 0.17, "LDA": 0.19, "RPBE": 0.17, "TASK": 0.22, "the_methods_agree_in_sign": "yes", "PBEsol_on_a_finer_k-mesh": 0.16}, "r²SCAN+rVV10_effective_screening_length_A": 0.007}, "built-in_voltage_as_the_top's_electron_barrier_less_the_bottom's_interpolated_to_no_displacement_field_V": {"r²SCAN+rVV10": -0.54, "PBEsol": -0.47, "LDA": -0.49, "RPBE": -0.49, "TASK": -0.58, "the_methods_agree_in_sign": "yes"}, "mean_of_the_two_electron_barriers_upwards_less_downwards_eV": {"r²SCAN+rVV10": -0.14, "PBEsol": -0.12, "LDA": -0.11, "RPBE": -0.12, "TASK": -0.16, "the_methods_agree_in_sign": "yes"}, "energy_polarised_upwards_less_downwards_J_per_m2": {"r²SCAN+rVV10": -0.28, "PBEsol": -0.28, "LDA": -0.32, "RPBE": -0.08, "the_methods_agree_in_sign": "yes", "PBEsol_on_a_finer_k-mesh": -0.27}, "r²SCAN+rVV10_voltage_on_the_top_electrode_that_would_make_both_equally_stable_to_first_order_V": 0.1}, "what_the_change_does": {"about": "These are against the same capacitor with no change. The changed face was searched afresh, so they include any change in its reconstruction or registry, which can outweigh a small change's own effect. The F comes from F₂ at 0 K, with no zero-point energy or correction of the molecule's binding.", "without_the_change": "It stays polar, with 100% of the bulk's polarisation across its middle.", "polarised_upwards": {"outcome": "It stays polar, with 99% of the bulk's polarisation across its middle.", "shift_of_the_top's_electron_barrier_eV": {"r²SCAN+rVV10": -0.62, "PBEsol": -0.53, "LDA": -0.53, "RPBE": -0.55, "TASK": -0.69, "the_methods_agree_in_sign": "yes"}, "energy_of_the_change_eV_for_each_atom_added": {"r²SCAN+rVV10": -1.97, "PBEsol": -1.75, "LDA": -2.1, "RPBE": -1.4, "the_methods_agree_in_sign": "yes", "PBEsol_on_a_finer_k-mesh": -1.76}}, "polarised_downwards": {"outcome": "It stays polar, with 101% of the bulk's polarisation across its middle.", "shift_of_the_top's_electron_barrier_eV": {"r²SCAN+rVV10": -0.43, "PBEsol": -0.39, "LDA": -0.4, "RPBE": -0.39, "TASK": -0.46, "the_methods_agree_in_sign": "yes"}, "energy_of_the_change_eV_for_each_atom_added": {"r²SCAN+rVV10": -1.53, "PBEsol": -1.32, "LDA": -1.6, "RPBE": -1.27, "the_methods_agree_in_sign": "yes", "PBEsol_on_a_finer_k-mesh": -1.33}}}, "polarised_upwards": {"outcome": "It stays polar, with 99% of the bulk's polarisation across its middle.", "between_the_outermost_cation_planes_A": 17.79, "barriers_at_the_bottom_and_top_eV": {"HSE06's edges on r²SCAN+rVV10's line-up": {"for_electrons": [3.54, 2.94], "for_holes": [2.11, 2.71]}, "r²SCAN+rVV10": {"for_electrons": [3.45, 2.85], "for_holes": [1.46, 2.06]}, "PBEsol": {"for_electrons": [2.94, 2.42], "for_holes": [1.26, 1.78]}, "LDA": {"for_electrons": [3.06, 2.5], "for_holes": [1.25, 1.8]}, "RPBE": {"for_electrons": [3.01, 2.47], "for_holes": [1.31, 1.85]}, "TASK": {"for_electrons": [4.35, 3.71], "for_holes": [1.64, 2.28]}, "PBEsol_on_a_finer_k-mesh": {"for_electrons": [2.94, 2.42], "for_holes": [1.26, 1.78]}}, "upward_field_in_the_film_MV_per_cm": {"r²SCAN+rVV10": -3.4, "PBEsol": -2.9, "LDA": -3.1, "RPBE": -3.0, "TASK": -3.6}, "r²SCAN+rVV10_in_the_middle": {"upward_polarisation_of_its_structure_at_no_field_uC_per_cm2": 133.3, "upward_displacement_field_uC_per_cm2": 131.9, "strain_across_the_film_percent": -0.1}, "r²SCAN+rVV10_cation_planes_from_the_bottom": {"height_A": [0.0, 2.49, 4.97, 7.45, 9.93, 12.41, 14.86, 17.79], "cations'_offset_above_their_layer's_anions_A": [0.5, 0.58, 0.58, 0.58, 0.58, 0.58, 0.56, 0.39], "that_offset_in_the_bulk_A": [0.59, 0.59, 0.59, 0.59, 0.59, 0.59, 0.59, 0.59], "states_at_the_Fermi_level_per_eV_and_cation": [0.0062, 0.0011, 0.00012, 1.3e-05, 1.5e-05, 0.00014, 0.0015, 0.0094], "cations'_mean_Bader_charge_e": [2.4, 2.4, 2.4, 2.4, 2.4, 2.4, 2.4, 2.36]}, "r²SCAN+rVV10_interfaces": {"bottom": {"outermost_cations_to_the_electrode's_first_plane_A": 2.64, "that_plane's_buckling_A": 0.35, "outermost_non-metals'_heights_beyond_those_cations_A": {"N": [0.49, 0.5, 0.52]}, "contacts_from_the_film_to_the_electrode": [{"pair": "N–Pt", "per_nm2": 12.0, "shortest_and_mean_A": [2.16, 2.17]}, {"pair": "Al–Pt", "per_nm2": 28.0, "shortest_and_mean_A": [2.78, 3.0]}], "Bader_charge_of_the_electrode's_nearer_half_e_per_nm2": 1.23, "outermost_non-metals'_mean_Bader_charges_e": {"N": -1.95}, "search": "PET-MAD relaxed 192 structures, and DFT tried 2. In J/m² over the chosen one they had 0.00, 0.04 in r²SCAN+rVV10, roughly, and 0.00, 0.05 on PET-MAD."}, "top": {"outermost_cations_to_the_electrode's_first_plane_A": 2.42, "that_plane's_buckling_A": 0.19, "outermost_non-metals'_heights_beyond_those_cations_A": {"F": [-1.62], "N": [-0.81, -0.81, 0.46]}, "contacts_from_the_film_to_the_electrode": [{"pair": "N–Pt", "per_nm2": 4.0, "shortest_and_mean_A": [2.06, 2.06]}, {"pair": "Al–Pt", "per_nm2": 16.0, "shortest_and_mean_A": [2.49, 2.66]}], "the_film_is_reconstructed_here": "Its last bilayer has flipped over, with N outside its cations, and its outermost cations lie up to 1.7 Å from the bulk's sites.", "Bader_charge_of_the_electrode's_nearer_half_e_per_nm2": -5.38, "outermost_non-metals'_mean_Bader_charges_e": {"F": -0.92, "N": -2.17}, "search": "PET-MAD relaxed 192 structures, and DFT tried 4. In J/m² over the chosen one they had 0.00, 0.24, 0.20, 0.27 in r²SCAN+rVV10, roughly, and 0.00, 0.19, 0.25, 0.28 on PET-MAD."}}, "r²SCAN+rVV10_structure": {"formula": "N24Al24F1Pt20", "cell_A": [[0.0, 5.371, 0.0], [-4.651, 2.685, 0.0], [2.723, -2.273, 32.573]], "atoms_x_y_z_A": "Pt -1.78 5.86 -5.18; Pt -4.16 4.50 -5.13; Pt -1.77 3.21 -4.99; Pt -4.07 7.20 -4.98; Pt -2.96 5.18 -2.89; Pt -0.75 1.10 -2.58; Pt -0.55 3.76 -2.55; Pt -2.99 2.61 -2.54; N -1.37 6.09 -0.52; N -4.58 6.09 -0.50; N -2.97 3.31 -0.49; Al -2.98 5.17 -0.11; Al -1.42 2.48 0.05; Al -4.53 7.85 0.06; N -2.97 5.17 1.85; N -4.53 7.85 1.95; N -1.43 2.48 1.95; Al -1.44 6.06 2.49; Al -2.98 3.39 2.49; Al -4.52 6.05 2.49; N -1.44 6.06 4.39; N -2.98 3.39 4.39; N -4.52 6.06 4.39; Al -4.53 7.85 4.96; Al -1.43 2.48 4.96; Al -2.98 5.17 4.99; N -4.53 7.85 6.86; N -1.43 2.48 6.87; N -2.98 5.17 6.88; Al -4.53 6.07 7.44; Al -1.42 6.06 7.45; Al -2.98 3.37 7.45; N -4.53 6.08 9.34; N -1.42 6.06 9.35; N -2.99 3.37 9.35; Al -1.43 2.48 9.91; Al -2.99 5.17 9.91; Al -4.53 7.85 9.97; N -1.42 2.49 11.79; N -2.99 5.17 11.79; N -4.53 7.85 11.91; Al -1.49 6.09 12.39; Al -2.93 3.41 12.39; Al -4.53 6.01 12.44; N -1.50 6.10 14.26; N -2.91 3.41 14.26; N -4.53 6.04 14.38; Al -4.53 7.90 14.52; Al -2.96 5.15 15.02; Al -1.45 2.47 15.03; F -4.53 3.00 16.17; N -1.46 2.38 16.98; N -2.94 5.06 16.98; Al -4.53 4.13 17.64; Al -1.53 4.07 17.86; Al -2.87 6.75 17.86; N -4.52 7.63 18.24; Pt -4.50 4.89 20.12; Pt -2.18 6.24 20.20; Pt -2.17 3.56 20.21; Pt -4.50 7.59 20.31; Pt -1.33 2.08 22.64; Pt -3.65 6.10 22.65; Pt -3.67 3.43 22.71; Pt -1.34 4.76 22.71; Pt -0.21 2.88 25.04; Pt -2.53 1.54 25.05; Pt -2.55 4.23 25.14; Pt -0.22 0.19 25.16"}}, "polarised_downwards": {"outcome": "It stays polar, with 101% of the bulk's polarisation across its middle.", "between_the_outermost_cation_planes_A": 17.45, "barriers_at_the_bottom_and_top_eV": {"HSE06's edges on r²SCAN+rVV10's line-up": {"for_electrons": [3.62, 3.15], "for_holes": [2.06, 2.54]}, "r²SCAN+rVV10": {"for_electrons": [3.53, 3.05], "for_holes": [1.41, 1.89]}, "PBEsol": {"for_electrons": [3.01, 2.59], "for_holes": [1.22, 1.65]}, "LDA": {"for_electrons": [3.1, 2.69], "for_holes": [1.24, 1.65]}, "RPBE": {"for_electrons": [3.08, 2.64], "for_holes": [1.27, 1.71]}, "TASK": {"for_electrons": [4.45, 3.93], "for_holes": [1.58, 2.09]}, "PBEsol_on_a_finer_k-mesh": {"for_electrons": [3.04, 2.58], "for_holes": [1.2, 1.65]}}, "upward_field_in_the_film_MV_per_cm": {"r²SCAN+rVV10": -2.7, "PBEsol": -2.4, "LDA": -2.4, "RPBE": -2.5, "TASK": -3.0}, "r²SCAN+rVV10_in_the_middle": {"upward_polarisation_of_its_structure_at_no_field_uC_per_cm2": -136.4, "upward_displacement_field_uC_per_cm2": -137.5, "strain_across_the_film_percent": 0.1}, "r²SCAN+rVV10_cation_planes_from_the_bottom": {"height_A": [0.0, 2.53, 5.01, 7.5, 9.98, 12.47, 14.96, 17.45], "cations'_offset_above_their_layer's_anions_A": [-0.63, -0.59, -0.59, -0.59, -0.59, -0.59, -0.59, -1.03], "that_offset_in_the_bulk_A": [-0.59, -0.59, -0.59, -0.59, -0.59, -0.59, -0.59, -0.59], "states_at_the_Fermi_level_per_eV_and_cation": [0.007, 0.003, 0.00031, 4.4e-05, 1.2e-05, 6.5e-05, 0.00071, 0.0037], "cations'_mean_Bader_charge_e": [2.36, 2.4, 2.4, 2.4, 2.4, 2.4, 2.4, 2.41]}, "r²SCAN+rVV10_interfaces": {"bottom": {"outermost_cations_to_the_electrode's_first_plane_A": 2.36, "that_plane's_buckling_A": 0.15, "outermost_non-metals'_heights_beyond_those_cations_A": {"N": [-0.64, -0.63, -0.63]}, "contacts_from_the_film_to_the_electrode": [{"pair": "Al–Pt", "per_nm2": 24.0, "shortest_and_mean_A": [2.53, 2.71]}], "Bader_charge_of_the_electrode's_nearer_half_e_per_nm2": -6.92, "outermost_non-metals'_mean_Bader_charges_e": {"N": -2.36}, "search": "PET-MAD relaxed 192 structures, and DFT tried 2. In J/m² over the chosen one they had 0.00, 0.01 in r²SCAN+rVV10, roughly, and 0.00, 0.01 on PET-MAD."}, "top": {"outermost_cations_to_the_electrode's_first_plane_A": 3.27, "that_plane's_buckling_A": 0.93, "outermost_non-metals'_heights_beyond_those_cations_A": {"F": [0.24], "N": [0.42, 0.53, 2.14]}, "contacts_from_the_film_to_the_electrode": [{"pair": "N–Pt", "per_nm2": 16.0, "shortest_and_mean_A": [1.96, 2.02]}, {"pair": "Al–Pt", "per_nm2": 4.0, "shortest_and_mean_A": [2.96, 2.96]}], "this_face_has_reacted": "The electrode took 1 of the film's N in each cell, against 3 of its cations in a plane.", "Bader_charge_of_the_electrode's_nearer_half_e_per_nm2": 2.39, "outermost_non-metals'_mean_Bader_charges_e": {"F": -0.96, "N": -1.73}, "search": "PET-MAD relaxed 192 structures, and DFT tried 4. In J/m² over the chosen one they had 0.00, 0.13, 0.18, 0.13 in r²SCAN+rVV10, roughly, and 0.00, 0.06, 0.18, 0.21 on PET-MAD."}}, "r²SCAN+rVV10_structure": {"formula": "N24Al24F1Pt20", "cell_A": [[0.0, 5.371, 0.0], [-4.651, 2.685, 0.0], [0.628, 1.75, 32.848]], "atoms_x_y_z_A": "Pt -0.23 3.85 -7.23; Pt -2.57 5.20 -7.20; Pt -0.22 1.17 -7.20; Pt -2.55 2.51 -7.18; Pt -3.98 5.13 -4.83; Pt -3.99 2.45 -4.82; Pt -1.66 3.80 -4.81; Pt -1.67 1.11 -4.81; Pt -0.88 5.12 -2.40; Pt -3.19 6.49 -2.40; Pt -0.84 2.44 -2.39; Pt -3.19 3.79 -2.25; Al -1.66 4.57 0.00; Al -0.06 1.88 0.00; Al -3.19 1.91 0.01; N -0.10 0.10 0.63; N -1.63 2.78 0.63; N -3.19 5.48 0.64; Al -0.09 0.10 2.53; Al -3.19 5.48 2.53; Al -1.63 2.79 2.53; N -3.19 1.90 3.12; N -1.64 4.58 3.12; N -0.09 1.89 3.12; Al -3.19 1.90 5.01; Al -1.64 4.58 5.01; Al -0.09 1.89 5.01; N -0.09 0.10 5.61; N -3.19 5.48 5.61; N -1.64 2.79 5.61; Al -0.08 0.10 7.50; Al -3.19 5.48 7.50; Al -1.64 2.79 7.50; N -1.64 4.58 8.09; N -3.18 1.89 8.10; N -0.08 1.90 8.10; Al -1.64 4.58 9.98; Al -3.18 1.89 9.99; Al -0.09 1.90 9.99; N -0.09 0.10 10.57; N -3.18 5.47 10.58; N -1.64 2.79 10.58; Al -0.09 0.10 12.45; Al -3.18 5.47 12.48; Al -1.64 2.79 12.48; N -3.20 1.90 13.05; N -0.09 1.88 13.05; N -1.62 4.58 13.09; Al -0.09 1.87 14.93; Al -3.21 1.90 14.94; Al -1.61 4.59 15.00; N -3.21 5.48 15.50; N -1.64 2.76 15.51; N -0.06 0.13 15.64; Al -3.07 5.49 17.35; Al -1.75 2.84 17.37; Al -0.10 5.35 17.64; F -0.10 2.07 17.69; N -1.69 4.52 17.88; N -3.13 1.81 17.98; N -4.54 3.18 19.60; Pt -3.45 7.00 20.09; Pt -3.56 4.42 20.84; Pt -1.29 5.75 20.97; Pt -1.21 3.08 21.02; Pt -2.79 5.67 23.19; Pt -2.78 2.97 23.24; Pt -0.42 4.33 23.28; Pt -0.45 1.64 23.33"}}, "notes_on_the_results": {"doubts": ["With the film polarised upwards, the bottom electrode's planes 1 and 2, counted from the film, slid over the next by up to 0.8 Å, out of its crystal's stacking.", "With the film polarised upwards, the top electrode's plane 2, counted from the film, slid over the next by 0.6 Å, out of its crystal's stacking.", "With the film polarised downwards, the top face reacted in the search and isn't abrupt, as the electrode took 1 of the film's N in each cell, against 3 of its cations in a plane.", "In the capacitor that it's compared with, the bottom electrode's planes 1 and 2, counted from the film, slid over the next by up to 0.8 Å, out of its crystal's stacking.", "In the capacitor that it's compared with, the top electrode's plane 2, counted from the film, slid over the next by 0.7 Å, out of its crystal's stacking."]}, "run_times": ["r²SCAN+rVV10 relaxation of the film's bulk crystal in VASP (4 atoms): 126 s on 32 vCPUs (AMD EPYC).", "r²SCAN+rVV10, PBEsol, LDA, RPBE, TASK band edges of the film's bulk crystal in VASP (4 atoms): 22 s on 32 vCPUs (AMD EPYC).", "HSE06 band edges of the film's bulk crystal in VASP (4 atoms): 49 s on 32 vCPUs (AMD EPYC).", "r²SCAN+rVV10 Berry phases and PBEsol optical permittivity of the film's bulk crystal in VASP (4 atoms): 206 s on 32 vCPUs (Intel Xeon).", "r²SCAN+rVV10 relaxation of an electrode's bulk crystal in VASP (4 atoms): 309 s on 16 vCPUs (AMD EPYC).", "r²SCAN+rVV10 relaxation and single points of a molecule in VASP (2 atoms): 257 s on 16 vCPUs (AMD EPYC).", "search for an interface's structure with the learned potential PET-MAD, 4 runs (44 to 45 atoms): 211 to 323 s each on 32 vCPUs (AMD EPYC, Intel Xeon).", "first relaxation of a capacitor with the learned potential PET-MAD, 14 runs (56 to 69 atoms): 11 to 21 s each on 8 vCPUs (AMD EPYC, Intel Xeon).", "r²SCAN+rVV10 relaxation of a capacitor in VASP, with steps from PET-MAD, 14 runs (56 to 69 atoms): 409 to 1,202 s each on 32 vCPUs (AMD EPYC, Intel Xeon).", "r²SCAN+rVV10 single point of a capacitor in VASP, with Bader charges by critic2, 3 runs (68 to 69 atoms): 204 to 280 s each on 32 vCPUs (AMD EPYC).", "PBEsol, LDA, RPBE single points of a capacitor in VASP, 3 runs (68 to 69 atoms): 265 to 311 s each on 32 vCPUs (AMD EPYC).", "PBEsol single point of a capacitor in VASP, 3 runs (68 to 69 atoms): 281 to 287 s each on 32 vCPUs (AMD EPYC).", "r²SCAN+rVV10 single point of a capacitor with spin in VASP, 3 runs (68 to 69 atoms): 431 to 648 s each on 32 vCPUs (AMD EPYC, Intel Xeon).", "TASK single point of a capacitor in VASP, 3 runs (68 to 69 atoms): 222 to 394 s each on 32 vCPUs (AMD EPYC, Intel Xeon).", "r²SCAN+rVV10 band edges and Berry phase of a crystal that repeats the film's middle in VASP, 3 runs (4 atoms): 44 to 57 s each on 32 vCPUs (AMD EPYC)."]}